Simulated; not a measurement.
{"formula": "CuGaSiSe4", "space_group": "I-4", "property": "refractive index and optical absorption", "method": {"name": "r²SCAN by independent particles, moved to HSE06's gap, without excitons, local fields, phonons or spin–orbit coupling", "program": "dft", "known_error": "In our tests on 54 crystals with direct gaps over 1.2 eV, it missed the refractive index measured below the gap by 3% on average, while Abbe numbers were about a quarter too high, and absorption near the edge was often only half the measured."}, "notes": ["The onsets share the error of HSE06's gap. In our tests on 80 compounds of Cu or Ag, HSE06 missed the measured gap by 0.35 eV on average, and was usually too narrow.", "The remaining notes are on the crystal's structure and ground state.", "r²SCAN puts Cu's and Ag's filled d levels too high, so such a compound's gap is typically 0.6 to 1.1 eV too narrow, and can close."], "caution": "Some of these results are doubtful; see the notes after them.", "structure": {"cell": {"a": 5.63, "c": 10.279}, "sites": [["Cu", "2a", 0, 0, 0], ["Ga", "2b", 0, 0, 0.5], ["Si", "2c", 0, 0.5, 0.25], ["Se", "8g", 0.2454, 0.2527, 0.1344]], "relaxed_in": "r²SCAN", "starting_structure": "a calculated one, made by putting other elements into a structure from the Materials Project or the Crystallography Open Database and relaxing it with the learned potential PET-OMat"}, "values": {"refractive_index_at_long_wavelengths": 2.64, "electronic_permittivity": 6.98, "refractive_index_at_589_nm": 2.87, "refractive_index_at_589_nm_by_polarisation": {"across c": 2.88, "along c": 2.86}, "birefringence_at_long_wavelengths": 0.023, "birefringence_at_589_nm": 0.02, "abbe_number": null, "onset_of_direct_absorption_at_1_per_μm_eV": 2.67, "onset_above_band_gap_eV": 0.03, "onset_of_direct_absorption_at_10_per_μm_eV": 3.13, "direct_absorption_at_589_nm_per_μm": 0, "efficiency_of_an_ideal_solar_cell_0.5_μm_thick_by_direct_absorption_percent": 9.0}, "ground_state": {"method": "r²SCAN", "program": "dft", "energy_above_hull_meV_per_atom": 8, "magnetic_order": "none"}, "notes_on_the_results": {"notes": ["Every transition is moved up by 0.76 eV, which makes the least direct gap 2.64 eV, as in HSE06. That is also its band gap.", "The transition across r²SCAN's least direct gap, at Γ, is allowed: its Kane energy 2|p|²/m is 5.03 eV, as a mean over polarisations (7.5 across c and 0.00 along c). That is summed over the 2 transitions within about 0.03 eV of the lowest.", "Some polarisation reaches 1 per μm at 2.65 eV, and at 2.82 eV all of them do, a spread of 0.16 eV. By axis, it is first reached at 2.65 eV across c and 2.82 eV along c.", "Up to 10 eV, the mean ε₂, smoothed, has peaks of 7.8 at 3.5 eV and 10 at 6.1 eV.", "The mean index rises by 0.2560 from 656 to 486 nm, for an Abbe number of 7.3, which doesn't count, since the crystal absorbs at or near those wavelengths.", "Sunlight (AM1.5G) offers 4.6 mA/cm² above the band gap of 2.64 eV, of which a film 500 nm thick on a mirror, with no reflection at its front, absorbs 4.2. With only the radiative loss of a perfect absorber with that gap, a film's efficiency would be 9.0%.", "Spin–orbit coupling, which is left out, narrows the band gap by 0.06 eV, and may move the onsets by as much."]}, "run_times": {"this_property": ["HSE06 single point (7 atoms, 4×4×4 k-mesh): 16 s on 16 vCPUs (AMD EPYC).", "r²SCAN single point with independent-particle optics, 2 runs (7 atoms, 5×5×5 k-mesh): 16 s (1 k-point for the optics, 13 empty bands) and 2.1 min (31 empty bands) on 4 vCPUs (AMD EPYC).", "Together these used 14 vCPU-minutes."]}}